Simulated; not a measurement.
{"subject": "Diffusion of one W adatom at a close-packed step of Nb(110)", "series": ["Adatoms at a close-packed step of Nb(110), in which the adatom changes", "W adatoms at a close-packed step of metals' bcc (110) faces, in which the substrate's metal changes"], "substrate": "The cell has Nb₈₀ and one adatom, in 11.33 × 12.24 Å at 90°, and is 25.0 Å high. It was cut from the bcc crystal (a = 3.271 Å in PBEsol), with close-packed rows along x, and its lowest 40 atoms are held. The slab is the vicinal (5 4 1) face, whose straight steps have no kinks and lie only four or five rows apart. The clean slab was relaxed in each semilocal method, also from one random shake, which found nothing lower by over 0.02 eV. No other reconstruction was tried, whatever the real face does.", "method": {"PBEsol": "Plane-wave PAW in the DFT code, with a cutoff of 420 eV (the middle of a smooth one), 3 × 3 k-points centred on Γ, Gaussian smearing of 0.15 eV extrapolated to zero, and a dipole correction. Sites and saddles were run without spin, unless a test of each found a lower magnetic state. Each site and saddle is converged to 0.03 eV/Å on DFT's own forces, and each saddle's DFT curvature along its path is negative or nearly zero, unless a doubt says otherwise. Forces had an SCF tolerance of 1e-6 eV an atom, which is looser than the default. Each energy had the default, and the program's search for lower electronic states. In a magnetic slab that search keeps the order of the slab's moments.", "r²SCAN+rVV10": "Converged in the same way at its own lattice constant (+0.7%), with a cutoff of 450 eV. Its points began at PBEsol's, and it had no search of its own for other sites or paths.", "RPBE": "Converged in the same way at its own lattice constant (+1.8%), with a cutoff of 420 eV. Its points began at PBEsol's, and it had no search of its own for other sites or paths.", "search": "The learned potential PET-MAD-S v1.6.0 and then PET-OMAD-S v1.0.0, corrected to this case's 42 PBEsol points, proposed the structures. From 26 unlike places it found 4 sites and traced 3 paths between sites, and 2 exchanges with one surface atom, of which DFT followed the lowest if it came within about 0.6 eV of the hops. Every energy here is DFT's, but which sites a saddle joins, and the stability of each point in other directions, rest on that corrected potential.", "left_out": "The energies have no zero-point or thermal part, and no spin–orbit coupling. The cell is neutral, and the surface has no defects but those named."}, "known_errors": ["Against 5 measured barriers along steps, r²SCAN+rVV10's median error is 35% (0.27 eV), and against 10 measured Ehrlich–Schwoebel barriers it is 0.15 eV (120% of their mean size), with 0.68 eV the worst. PBEsol's are 39% and 136%, and RPBE's 30% and 98%. Always guessing the median measured value would err by 18% and 0.05 eV (44%), so both miss our marks. It was noticed afterwards that one measured descent probably counts from a trap at the step's brink. Counted so, r²SCAN+rVV10's median error falls to 0.10 eV (85%), which still misses. Real steps have kinks, at which descent can be easier. On flat faces, mostly of metals, r²SCAN+rVV10's barriers have a median error of 26% against 87 measurements, which misses our mark of 20%.", "Against 26 measured adsorption energies of metal atoms, nearly all on metals, r²SCAN+rVV10's median error is 26% (0.53 eV; always guessing the measured median gives 15%), and it binds too strongly in 21. That misses our mark of 10%.", "A harder search from other starts, begun on another potential, was made for 7 random cases of this sort (1 slower one had not ended, and may do worse). It changed none of 27 barriers by over 0.03 eV, and 1 more had a value in only one of the searches. Rearranged structures are only met by chance, and it met one over 0.1 eV below the usual search's lowest in none of those cases.", "In 4 random cases at steps, one more layer with a finer k-mesh and more vacuum changed barriers by a mean of 0.02 eV (4% of their mean size) and at most 0.05 eV, and adsorption energies by a mean of 0.01 eV (1% or less of their mean size) and at most 0.01 eV. It changed one case's Ehrlich–Schwoebel barriers by more, from +0.09 to -0.06 eV by a hop, and from -0.07 to -0.16 by exchange. Wider terraces weren't tried. "], "meanings": "An adsorption energy is from the clean slab and the free atom, and is negative where the atom binds. The terrace's hop runs along the step, between the first and second rows behind the edge's own. A barrier for descending counts from the lowest site at the brink, or from the terrace's if the brink has none. An Ehrlich–Schwoebel barrier is the descent's saddle less that of the terrace's hop. In an exchange the adatom takes the place of an atom of the edge, and pushes it out to the step's foot. Exchange on the terrace and along the foot isn't covered, though on some (100) faces it is the terrace's easier move.", "doubts": ["Some of these results are doubtful; see the notes after them."], "energies_eV": {"barrier for hopping on the terrace": {"r²SCAN+rVV10": 0.49, "RPBE": 0.454}, "barrier for hopping along the step's foot": {"PBEsol": 0.509, "r²SCAN+rVV10": 0.487, "RPBE": 0.49}, "barrier for descending by a hop": {"PBEsol": 1.98, "r²SCAN+rVV10": 2.007, "RPBE": 1.851}, "barrier for descending by exchange": {"PBEsol": 0.096, "r²SCAN+rVV10": 0.069, "RPBE": 0.175}, "adsorption energy at the step's foot": {"PBEsol": -7.84, "r²SCAN+rVV10": -6.966, "RPBE": -6.49}, "adsorption energy in the rearranged structure": {"PBEsol": -8.335}}, "agreement_between_methods": ["The barrier for hopping along the step's foot spans 0.022 eV among these 3 methods, or 4% of their mean size.", "The adsorption energy at the step's foot spans 1.350 eV among these 3 methods, or 19% of their mean size.", "Of descent by a hop and descent by exchange, descent by exchange is lower in PBEsol, r²SCAN+rVV10 and RPBE.", "They agree on the sign of each energy that more than one of them gives."], "rates_per_second": {"about": "At 25, 100, 250 and 400 °C, for crossing one copy of that saddle from the site that its barrier counts from, by transition-state theory with no tunnelling or recrossing. Every method takes PBEsol's prefactors, which treat the adatom alone, on a held slab, as a quantum harmonic oscillator. The prefactors haven't been checked against measurements, and an error of 0.1 eV in a barrier changes a rate 49-fold at 25 °C and 5.6-fold at 400 °C.", "hopping on the terrace": {"prefactor": "1.4e12, 1.4e12, 1.4e12, 1.4e12 (from vibrations of 1.4, 2.9 and 4.9 THz at the site, and 2.9 and 5.0 THz across the saddle)", "PBEsol": "1.1e4, 4.7e5, 3.4e7, 3.6e8", "r²SCAN+rVV10": "7.3e3, 3.4e5, 2.7e7, 3.0e8", "RPBE": "3.0e4, 1.0e6, 5.9e7, 5.6e8", "fastest_over_slowest": "4.1, 3.1, 2.2, 1.9"}, "hopping along the step's foot": {"prefactor": "1.6e12, 1.6e12, 1.6e12, 1.6e12 (from vibrations of 1.8, 2.5 and 4.6 THz at the site, and 2.7 and 4.7 THz across the saddle)", "PBEsol": "4.0e3, 2.1e5, 2.0e7, 2.5e8", "r²SCAN+rVV10": "9.4e3, 4.3e5, 3.3e7, 3.6e8", "RPBE": "8.4e3, 3.9e5, 3.1e7, 3.4e8", "fastest_over_slowest": "2.4, 2, 1.6, 1.5"}, "descending by a hop": {"prefactor": "1.7e12, 1.7e12, 1.7e12, 1.7e12 (from vibrations of 1.6, 3.1 and 4.9 THz at the site, and 3.0 and 4.9 THz across the saddle)", "PBEsol": "5.6e-22, 3.0e-15, 1.4e-7, 2.5e-3", "r²SCAN+rVV10": "2.0e-22, 1.3e-15, 7.7e-8, 1.6e-3", "RPBE": "8.5e-20, 1.7e-13, 2.4e-6, 2.3e-2", "fastest_over_slowest": "4.3e2, 1.3e2, 32, 15"}, "descending by exchange": {"prefactor": "1.4e12, 1.4e12, 1.4e12, 1.4e12 (assumed to be that for hopping on the terrace, so these rates may be tenfold off or more)", "note": "The barrier is under 3 kT from 25 °C in r²SCAN+rVV10, and from 100 °C in PBEsol. The motion is then no longer by separate hops, and the rate is only a scale.", "PBEsol": "3.3e10, 7.1e10, 1.7e11, 2.7e11", "r²SCAN+rVV10": "9.5e10, 1.6e11, 3.0e11, 4.3e11", "RPBE": "1.5e9, 6.1e9, 2.9e10, 6.8e10", "fastest_over_slowest": "62, 27, 10, 6.2"}}, "sites_and_saddles_in_PBEsol": {"terrace site": {"nearest_neighbours_A": "1 Nb at 2.42, 1 Nb at 2.45, 1 Nb at 2.73, 1 Nb at 2.89", "distance_beyond_the_edge's_row_A": -3.93, "height_over_the_edge's_row_A": 1.77, "most_displaced_atom_of_the_slab": "Nb, by 0.23 Å", "adatom's_Bader_charge_e": -0.55, "adatom's_Hirshfeld_moment_muB": 0.0, "change_in_the_work_function_eV": -0.19, "atoms_around_the_adatom_A": "W 0.00 0.00 0.00; Nb 1.05 0.94 -1.97; Nb -0.89 -1.76 -1.45; Nb -1.84 0.95 -1.77; Nb 1.95 -1.69 -1.30; Nb 0.06 -0.82 -3.91"}, "saddle on the terrace": {"nearest_neighbours_A": "1 Nb at 2.38, 1 Nb at 2.40", "distance_beyond_the_edge's_row_A": -3.86, "height_over_the_edge's_row_A": 1.87, "most_displaced_atom_of_the_slab": "Nb, by 0.33 Å", "adatom's_Bader_charge_e": -0.5, "adatom's_Hirshfeld_moment_muB": 0.0, "change_in_the_work_function_eV": -0.17, "adatom's_rough_share_of_the_motion_along_the_path": 0.92, "atoms_around_the_adatom_A": "W 0.00 0.00 0.00; Nb -0.46 1.08 -2.07; Nb 0.59 -1.75 -1.54; Nb -2.20 -1.52 -1.42; Nb 2.32 0.89 -1.84; Nb -3.28 1.02 -1.96; Nb 3.41 -1.67 -1.46"}, "site at the brink": {"energy_over_the_terrace_site_eV": -0.231, "nearest_neighbours_A": "1 Nb at 2.36, 1 Nb at 2.47, 1 Nb at 2.76, 1 Nb at 2.80", "distance_beyond_the_edge's_row_A": -1.08, "height_over_the_edge's_row_A": 1.69, "most_displaced_atom_of_the_slab": "Nb, by 0.26 Å", "adatom's_Bader_charge_e": -0.55, "adatom's_Hirshfeld_moment_muB": 0.0, "change_in_the_work_function_eV": -0.13, "atoms_around_the_adatom_A": "W 0.00 0.00 0.00; Nb -0.89 -1.64 -1.45; Nb 0.99 1.15 -1.95; Nb 1.95 -1.44 -1.31; Nb -1.87 1.12 -1.76; Nb 0.05 -0.67 -3.86"}, "saddle of the descent by a hop": {"energy_over_the_terrace_site_eV": 1.749, "nearest_neighbours_A": "1 Nb at 2.32, 1 Nb at 2.33", "distance_beyond_the_edge's_row_A": 0.75, "height_over_the_edge's_row_A": 1.53, "most_displaced_atom_of_the_slab": "Nb, by 0.22 Å", "adatom's_Bader_charge_e": -0.37, "adatom's_Hirshfeld_moment_muB": 0.0, "change_in_the_work_function_eV": -0.03, "adatom's_rough_share_of_the_motion_along_the_path": 0.92, "atoms_around_the_adatom_A": "W 0.00 0.00 0.00; Nb 1.53 0.49 -1.67; Nb -1.51 0.45 -1.71; Nb 0.45 2.98 -1.94; Nb 0.46 -1.50 -3.28; Nb -0.42 1.20 -3.98"}, "saddle of the descent by exchange": {"energy_over_the_terrace_site_eV": -0.134, "nearest_neighbours_A": "1 Nb at 2.36, 1 Nb at 2.54, 1 Nb at 2.61, 1 Nb at 2.65", "distance_beyond_the_edge's_row_A": -0.85, "height_over_the_edge's_row_A": 1.04, "most_displaced_atom_of_the_slab": "Nb, by 1.15 Å, with its neighbours 1 W at 2.36, 1 Nb at 2.48, 1 Nb at 2.78 Å", "adatom's_Bader_charge_e": -0.67, "adatom's_Hirshfeld_moment_muB": 0.0, "change_in_the_work_function_eV": -0.08, "adatom's_rough_share_of_the_motion_along_the_path": 0.4, "atoms_around_the_adatom_A": "W 0.00 0.00 0.00; Nb -0.50 -2.18 -0.77; Nb 1.44 1.67 -1.25; Nb -1.55 1.65 -1.30; Nb 2.31 -1.06 -0.76; Nb 0.36 -0.33 -2.98; Nb -3.40 -0.99 -0.87; Nb -2.46 -0.28 -3.17"}, "site at the step's foot": {"nearest_neighbours_A": "1 Nb at 2.42, 2 Nb at 2.65, 1 Nb at 2.88", "distance_beyond_the_edge's_row_A": 2.55, "height_over_the_edge's_row_A": -0.27, "most_displaced_atom_of_the_slab": "Nb, by 0.20 Å", "adatom's_Bader_charge_e": -0.65, "adatom's_Hirshfeld_moment_muB": 0.0, "change_in_the_work_function_eV": 0.03, "atoms_around_the_adatom_A": "W 0.00 0.00 0.00; Nb 0.86 0.70 -2.15; Nb -0.98 2.45 -0.15; Nb -1.00 -1.94 -1.50; Nb -2.05 0.65 -1.92; Nb 1.75 2.43 -0.20; Nb 1.83 -1.94 -1.46; Nb -0.11 -1.09 -4.04"}, "saddle along the step's foot": {"energy_over_the_terrace_site_eV": -0.843, "nearest_neighbours_A": "1 Nb at 2.38, 1 Nb at 2.57, 1 Nb at 2.61", "distance_beyond_the_edge's_row_A": 2.53, "height_over_the_edge's_row_A": -0.26, "most_displaced_atom_of_the_slab": "Nb, by 0.30 Å", "adatom's_Bader_charge_e": -0.63, "adatom's_Hirshfeld_moment_muB": 0.0, "change_in_the_work_function_eV": 0.05, "adatom's_rough_share_of_the_motion_along_the_path": 0.88, "atoms_around_the_adatom_A": "W 0.00 0.00 0.00; Nb -0.34 0.72 -2.24; Nb 0.59 2.50 -0.13; Nb 0.71 -2.01 -1.51; Nb 2.47 0.62 -1.85; Nb -2.08 -1.96 -1.46; Nb -2.14 2.47 -0.20; Nb -3.16 0.63 -1.96"}, "rearranged structure": {"energy_over_the_terrace_site_eV": -1.847, "nearest_neighbours_A": "1 Nb at 2.58, 1 Nb at 2.61, 1 Nb at 2.72, 2 Nb at 2.73, 1 Nb at 2.80", "distance_beyond_the_edge's_row_A": 0.03, "height_over_the_edge's_row_A": -0.05, "most_displaced_atom_of_the_slab": "Nb, by 2.62 Å, with its neighbours 1 Nb at 2.54, 1 W at 2.58, 1 Nb at 2.76, 1 Nb at 2.86 Å", "adatom's_Bader_charge_e": -0.75, "adatom's_Hirshfeld_moment_muB": 0.0, "change_in_the_work_function_eV": -0.04, "atoms_around_the_adatom_A": "W 0.00 0.00 0.00; Nb 0.79 -2.42 0.41; Nb 0.88 0.80 -2.32; Nb -0.98 2.51 -0.34; Nb 2.73 -0.02 0.07; Nb -1.04 -1.85 -1.71; Nb -2.79 0.03 0.03; Nb -1.96 0.80 -2.33; Nb 1.86 -1.83 -1.81; Nb 1.84 2.59 -0.34"}}, "clean_surface": {"work_function_eV": {"PBEsol": 4.31, "r²SCAN+rVV10": 4.35, "RPBE": 4.05}, "largest_Hirshfeld_moment_of_an_atom_muB": {"PBEsol": 0.0, "r²SCAN+rVV10": 0.54, "RPBE": 0.13}}, "free_atom": {"moment_muB": {"PBEsol": 6.0, "r²SCAN+rVV10": 6.0, "RPBE": 6.0}, "note": "Each is that method's lowest state, while the real atom has 4 unpaired electrons (by ASE's table)."}, "notes_on_the_results": {"doubts": ["The search met a structure in which the atom has gone beneath the surface, or displaced or reacted with its atoms, and which is 0.49 eV lower in PBEsol. So any barriers are those of a metastable adatom, and the barrier to that structure, which wasn't calculated, may be lower.", "For the terrace site and saddle on the terrace, the program warned in r²SCAN+rVV10 that it couldn't confirm the electronic state as the lowest.", "The clean slab is magnetic in r²SCAN+rVV10 (up to 0.54 μB on an atom) and RPBE (up to 0.13 μB on an atom), but not in PBEsol. That magnetism may be an error of the functional, which its values then carry."]}, "run_times": ["r²SCAN+rVV10 relaxation of a bulk metal in the DFT code (1 atoms): 10 s on 8 vCPUs (AMD EPYC).", "r²SCAN+rVV10 relaxation of a clean slab (80 atoms): 3,319 s on 16 vCPUs (AMD EPYC).", "PBEsol relaxation of a bulk metal in the DFT code (1 atoms): 8 s on 8 vCPUs (AMD EPYC).", "PBEsol relaxation of a clean slab, 2 runs (80 atoms): 284 to 636 s each on 16 vCPUs (AMD EPYC).", "search for sites and paths on the learned potential PET-MAD-S v1.6.0 (81 atoms): 484 s on 8 vCPUs (AMD EPYC).", "PBEsol single points that steer the search in the DFT code, 7 runs (81 atoms): 115 to 464 s each on 16 vCPUs (AMD EPYC 9755, Intel Xeon 6975P-C).", "search for sites and paths on the learned potential PET-OMAD-S v1.0.0, corrected to the DFT points so far, 3 runs (81 atoms): 143 to 318 s each on 8 vCPUs (AMD EPYC).", "PBEsol points that settle a minimum, and its search for lower states, in the DFT code, 4 runs (81 atoms): 628 to 1,908 s each on 16 vCPUs (AMD EPYC, Intel Xeon).", "PBEsol points that settle a saddle, and its search for lower states, in the DFT code, 4 runs (81 atoms): 1,034 to 2,049 s each on 16 vCPUs (Intel Xeon).", "PBEsol single point of a clean slab, with the search for lower states, in the DFT code (80 atoms): 527 s on 16 vCPUs (AMD EPYC).", "PBEsol states of a free atom in the DFT code (1 atoms): 13 s on 8 vCPUs (AMD EPYC).", "PBEsol single points for the adatom's vibrations in the DFT code, 6 runs (81 atoms): 261 to 709 s each on 16 vCPUs (AMD EPYC, Intel Xeon).", "r²SCAN+rVV10 single point of a clean slab, with the search for lower states, in the DFT code (80 atoms): 2,177 s on 16 vCPUs (AMD EPYC).", "r²SCAN+rVV10 states of a free atom in the DFT code (1 atoms): 31 s on 8 vCPUs (AMD EPYC).", "r²SCAN+rVV10 points that settle a minimum, and its search for lower states, in the DFT code, 3 runs (81 atoms): 2,937 to 3,185 s each on 16 vCPUs (AMD EPYC, Intel Xeon).", "r²SCAN+rVV10 points that settle a saddle, and its search for lower states, in the DFT code, 4 runs (81 atoms): 4,110 to 15,464 s each on 16 vCPUs (Intel Xeon).", "RPBE relaxation of a bulk metal in the DFT code (1 atoms): 8 s on 8 vCPUs (AMD EPYC).", "RPBE relaxation of a clean slab, 2 runs (80 atoms): 337 to 969 s each on 16 vCPUs (AMD EPYC).", "RPBE single point of a clean slab, with the search for lower states, in the DFT code (80 atoms): 1,396 s on 16 vCPUs (AMD EPYC).", "RPBE states of a free atom in the DFT code (1 atoms): 13 s on 8 vCPUs (AMD EPYC).", "RPBE points that settle a minimum, and its search for lower states, in the DFT code, 3 runs (81 atoms): 1,696 to 4,185 s each on 16 vCPUs (AMD EPYC, Intel Xeon).", "RPBE points that settle a saddle, and its search for lower states, in the DFT code, 4 runs (81 atoms): 1,338 to 2,773 s each on 16 vCPUs (AMD EPYC, Intel Xeon)."]}